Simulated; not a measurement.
{"formula": "Co2MoGa", "space_group": "Fm-3m", "property": "orbital make-up of the electronic states", "method": {"name": "r²SCAN, with Löwdin's projections of the states", "program": "our DFT code", "known_error": "In our tests on 61 crystals, our DFT code and VASP agreed within 0.05 eV on a centre and 1 point on a share nine times in ten, but another choice of orbitals often changes a share by 10 to 60% of itself, and typically moves a centre by 0.1 eV, or by 0.3 for an early metal's d and 0.7 for a metal's p."}, "notes": ["Our DFT code projects the states on free atoms' orbitals, made orthogonal by Löwdin's method, and our own script averages over energy, so counts and shares are approximate.", "A shell's centre is the mean energy of the middle 80% of its filled states, over all its element's atoms, and its marks are the means around their 10% and 90% points. Its count includes its share of the bonds, so a formally empty shell has one too.", "Energies are from the Fermi level, and states are counted down to −12 eV, or −17 for Mo 4d, Ga 4s and Ga 4p. A shell may have gaps between its marks, so its centre is a mean and needn't be a level. Weight in a distant band can pull a mark far out, and the centre too.", "Densities of states are of both spins, and are converged to about 5%, except beside narrow peaks and in dips. Those at the Fermi level are averaged over about 0.1 eV, so beside a steep edge they take in its tail.", "The rest of the states lies in shells that aren't named, such as most elements' outer s, or in no orbital, as between the atoms. Most metals' empty p shells aren't projected on, so their neighbours' counts and shares take in part of that weight.", "The remaining notes are on the crystal's structure and ground state.", "r²SCAN puts the magnetic metals Cr, Fe and Co too low in energy beside many of their compounds, so one that has been made can seem unstable, most of all where that element is among its competing phases.", "r²SCAN can give a metal moments that are too large, or that the real one lacks, and can choose the wrong order."], "caution": "The crystal's structure or ground state is in some doubt; see the notes after the results.", "values": {"filled_shells": {"Co 3d": {"electrons_per_atom": 7.8, "centre_eV": -2.61, "lower_mark_eV": -4.5, "upper_mark_eV": -1.1}, "Mo 4d": {"electrons_per_atom": 5.4, "centre_eV": -3.28, "lower_mark_eV": -5.9, "upper_mark_eV": -0.7}, "Ga 4s": {"electrons_per_atom": 1.1, "centre_eV": -8.27, "lower_mark_eV": -9.7, "upper_mark_eV": -4.2}, "Ga 4p": {"electrons_per_atom": 2.6, "centre_eV": -4.16, "lower_mark_eV": -6.4, "upper_mark_eV": -1.5}}, "states_at_the_fermi_level_per_eV_per_atom": 0.67, "mean_states_per_eV_per_atom_in_ranges_from_the_fermi_level": {"−1.5 to 0 eV": 0.85, "−0.3 to 0 eV": 0.46, "0 to 0.3 eV": 0.67, "0 to 1.5 eV": 1.01}, "shares_at_the_fermi_level_percent": {"Mo 4d": 68, "Co 3d": 25, "Ga 4p": 3, "Ga 4s": 1, "the rest": 2}, "states_at_the_fermi_level_per_eV_per_atom_of_its_element": {"Co 3d": 0.34, "Mo 4d": 1.82, "Ga 4s": 0.025, "Ga 4p": 0.09}}, "structure": {"cell": {"a": 5.858}, "sites": [["Co", "8c", 0.25, 0.25, 0.25], ["Mo", "4a", 0, 0, 0], ["Ga", "4b", 0.5, 0.5, 0.5]], "relaxed_in": "r²SCAN", "starting_structure": "a calculated one from the Alexandria database"}, "ground_state": {"method": "r²SCAN", "program": "our DFT code", "energy_above_hull_meV_per_atom": 49, "magnetic_order": "ferromagnetic"}, "notes_on_the_results": {"notes": ["Within 1.5 eV of the Fermi level the density of states, per eV and atom and averaged over about 0.1 eV, is highest (2.06) at +1.10 eV. Within 1.5 eV of the Fermi level it is lowest (0.20) at −0.55 eV.", "The remaining notes are on the crystal's structure and ground state.", "The crystal's relaxation moved far from the starting structure.", "The crystal's relaxation began in space group I4/mmm with 4 atoms in the primitive cell, and ended within 0.03 Å of the higher symmetry of space group Fm-3m."]}, "run_times": {"this_property": ["Our DFT code, r²SCAN single point with density of states (4 atoms, 11×11×11 k-mesh, 19×19×19 k-mesh for the density of states, spin-polarised): 44 s on 4 vCPUs (Intel Xeon)."]}}